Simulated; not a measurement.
{"formula": "Ti2Pt9Al", "space_group": "P4/mmm", "property": "Bader charges", "method": {"name": "r²SCAN, with Bader's analysis of the density", "program": "our DFT code", "known_error": "In our tests on over 100 crystals, our DFT code's and VASP's mean charges of an element differed by 0.01 e in the median, and by about 0.3 e at most, in perchlorates, where our DFT code's match a calculation with all the electrons."}, "notes": ["Sites are numbered by element in the order of the structure's list, and are given only where an element's atoms differ by 0.05 e or more.", "A Bader charge is not an oxidation state: in a salt it's usually smaller, and in an alloy it also counts how the atoms share the space.", "Our own script averages the atoms' charges, and gives any maximum of the density on a bond between two like atoms of a non-metal or metalloid to those atoms.", "Electrons between the atoms, as in an electride, count as an atom's unless the density has a maximum there.", "The values leave out spin–orbit coupling."], "values": {"mean_charges_e": {"Ti": 1.7, "Pt": -0.61, "Al": 2.1}, "charges_of_unlike_sites_e": {"Pt1": -0.78, "Pt2": -0.55, "Pt3": -0.54, "Pt4": -0.63}, "mean_basin_volumes_Å3": {"Ti": 8.7, "Pt": 17.4, "Al": 5.5}}, "structure": {"cell": {"a": 3.911, "c": 11.723}, "sites": [["Ti", "2g", 0, 0, 0.3302], ["Pt", "1c", 0.5, 0.5, 0], ["Pt", "2e", 0, 0.5, 0.5], ["Pt", "2h", 0.5, 0.5, 0.3337], ["Pt", "4i", 0, 0.5, 0.1682], ["Al", "1a", 0, 0, 0]], "relaxed_in": "r²SCAN", "starting_structure": "a calculated one from the Alexandria database"}, "ground_state": {"method": "r²SCAN", "program": "our DFT code", "energy_above_hull_meV_per_atom": 0, "magnetic_order": "none"}, "run_times": {"this_property": ["Our DFT code, r²SCAN single point with Bader charges (12 atoms, 486 k-points): 37 s on 4 vCPUs (AMD EPYC)."]}}